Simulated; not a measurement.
{"formula": "MnGa2Br8", "space_group": "C2/m", "property": "refractive index and optical absorption", "method": {"name": "r²SCAN+U+rVV10 by independent particles, moved to HSE06's gap, without excitons, local fields, phonons or spin–orbit coupling", "program": "dft", "known_error": "We have no test on magnets, and in our tests on 54 other crystals with direct gaps over 1.2 eV, it missed the refractive index measured below the gap by 3% on average."}, "notes": ["In a magnet one shift for all transitions is crude, and those within an ion's own shell, which colour many such crystals, are missing. Local fields would lower the index and the absorption most for light polarised perpendicular to its chains.", "The onsets share the error of HSE06's gap. We have no test on such magnets, and in our tests on 44 magnetic insulators of 3d metals HSE06 missed the measured gap by 0.7 eV on average.", "The remaining notes are on the crystal's structure and ground state.", "In our tests on five chlorides and bromides, the gap in r²SCAN with a U was up to 1.5 eV too narrow.", "r²SCAN+U+rVV10 can choose the wrong magnetic order, or give one to a crystal that really has none."], "caution": "The crystal's structure or ground state is in some doubt; see the notes after the results.", "values": {"refractive_index_at_long_wavelengths": 1.88, "electronic_permittivity": 3.55, "refractive_index_at_589_nm": 1.93, "refractive_index_at_589_nm_by_polarisation": {"along b": 1.88, "at 39° from a": 1.94, "at 36° from c": 1.96}, "birefringence_at_long_wavelengths": 0.072, "birefringence_at_589_nm": 0.08, "abbe_number": 27, "onset_of_direct_absorption_at_1_per_μm_eV": 4.26, "onset_above_band_gap_eV": 0.28, "onset_of_direct_absorption_at_10_per_μm_eV": 5.06, "direct_absorption_at_589_nm_per_μm": 0, "efficiency_of_an_ideal_solar_cell_0.5_μm_thick_by_direct_absorption_percent": 0.0}, "structure": {"cell": {"a": 13.345, "b": 8.035, "c": 6.313, "beta": 92.99}, "sites": [["Mn", "2a", 0, 0, 0], ["Ga", "4i", 0.1782, 0, 0.6226], ["Br", "4i", 0.1747, 0, 0.2501], ["Br", "4i", 0.3428, 0, 0.7418], ["Br", "8j", 0.086, 0.2267, 0.7558]], "relaxed_in": "r²SCAN+U+rVV10 (U = 1.7 eV on Mn)", "starting_structure": "a calculated one from the Open Quantum Materials Database"}, "ground_state": {"method": "r²SCAN+U+rVV10", "program": "dft", "energy_above_hull_meV_per_atom": 0, "magnetic_order": "antiferromagnetic"}, "notes_on_the_results": {"notes": ["Every transition is moved up by 0.75 eV, which makes the least direct gap 3.97 eV, as in HSE06. That is also its band gap.", "The transition across r²SCAN+U+rVV10's least direct gap is forbidden or nearly so: its Kane energy 2|p|²/m is under 0.01 eV. The first transition at that point whose mean Kane energy is 1 eV or more lies 0.29 eV higher.", "Some polarisation reaches 1 per μm at 4.21 eV, and at 4.44 eV all of them do, a spread of 0.23 eV. The first polarisation lies along b and the last at 12° from a, 90° apart.", "Up to 11 eV, the mean ε₂, smoothed by 0.1 eV, has a peak of 5.3 at 9.4 eV.", "The remaining notes are on the crystal's structure and ground state.", "The crystal's relaxation moved far from the starting structure."]}, "run_times": {"this_property": ["HSE06 single point with band energies (22 atoms, 12 k-points, bands at 5 k-points, spin-polarised): 33 s on 32 vCPUs (AMD EPYC).", "r²SCAN+U+rVV10 single point with independent-particle optics (22 atoms, 72 k-points, 225 bands, k·p interpolation between the k-points, spin-polarised): 3.0 min on 16 vCPUs (Intel Xeon).", "r²SCAN+U+rVV10 single point with independent-particle optics (22 atoms, 72 k-points, 1 k-point for the optics, 59 empty bands, spin-polarised): 57 s on 16 vCPUs (AMD EPYC).", "Together these used 81 vCPU-minutes."]}}